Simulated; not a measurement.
{"formula": "Eu3(BO3)2", "space_group": "C2/c", "property": "refractive index and optical absorption", "method": {"name": "r²SCAN by independent particles, moved to HSE06's gap, without excitons, local fields, phonons or spin–orbit coupling", "program": "dft", "known_error": "We have no test on magnets, and in our tests on 54 other crystals with direct gaps over 1.2 eV, it missed the refractive index measured below the gap by 3% on average."}, "notes": ["The onsets share the error of HSE06's gap. In our tests on three rock-salt chalcogenides of divalent europium, HSE06's gap was 1 to 1.5 eV narrower than the measured one, and we have no test on its other compounds.", "The remaining notes are on the crystal's structure and ground state.", "r²SCAN can make the volume of a compound of divalent Eu 5% too small.", "r²SCAN puts europium's filled 4f states too high, so the real gap may be much wider than r²SCAN's.", "r²SCAN can choose the wrong magnetic order, or give one to a crystal that really has none."], "caution": "Some of these results are doubtful; see the notes after them.", "structure": {"cell": {"a": 9.663, "b": 9.057, "c": 6.851, "beta": 99.03}, "sites": [["Eu", "4e", 0, 0.1155, 0.25], ["Eu", "8f", 0.187, 0.4381, 0.0669], ["B", "8f", 0.1375, 0.2432, 0.6261], ["O", "8f", 0.0461, 0.3267, 0.4952], ["O", "8f", 0.1374, 0.0905, 0.6127], ["O", "8f", 0.2353, 0.3124, 0.7663]], "relaxed_in": "r²SCAN", "starting_structure": "a measured one from the Crystallography Open Database"}, "values": {"refractive_index_at_long_wavelengths": 1.97, "electronic_permittivity": 3.89, "refractive_index_at_589_nm": 2.11, "refractive_index_at_589_nm_by_polarisation": {"at 31° from a": 2.07, "along b": 2.08, "at 41° from c": 2.17}, "birefringence_at_long_wavelengths": 0.083, "birefringence_at_589_nm": 0.1, "abbe_number": null, "onset_of_direct_absorption_at_1_per_μm_eV": 2.7, "onset_above_band_gap_eV": 0.35, "onset_of_direct_absorption_at_10_per_μm_eV": 2.95, "direct_absorption_at_589_nm_per_μm": 0, "efficiency_of_an_ideal_solar_cell_0.5_μm_thick_by_direct_absorption_percent": 9.1}, "ground_state": {"method": "r²SCAN", "program": "dft", "energy_above_hull_meV_per_atom": 2, "magnetic_order": "ferromagnetic"}, "notes_on_the_results": {"notes": ["Every transition is moved up by 1.78 eV, which makes the least direct gap 2.36 eV, as in HSE06. That is also its band gap.", "The transition across r²SCAN's least direct gap, at Γ, is forbidden or nearly so: its Kane energy 2|p|²/m is under 0.01 eV. No transition at that point up to 3.0 eV higher has a mean Kane energy of 1 eV.", "Direct absorption that is under 1 per μm, but can still matter in a thick piece, begins at the least direct gap of 2.36 eV.", "Some polarisation reaches 1 per μm at 2.62 eV, and at 2.75 eV all of them do, a spread of 0.13 eV. The first polarisation lies at 45° from a and the last at 35° from c, 89° apart.", "Up to 9 eV, the mean ε₂, smoothed, has peaks of 4.0 at 3.3 eV and 1.4 at 4.9 eV.", "The mean index rises by 0.1874 from 656 to 486 nm, for an Abbe number of 5.9, which doesn't count, since the crystal absorbs at or near those wavelengths.", "Sunlight (AM1.5G) offers 8.1 mA/cm² above the band gap of 2.36 eV, of which a film 500 nm thick on a mirror, with no reflection at its front, absorbs 4.8. With only the radiative loss of a perfect absorber with that gap, a film's efficiency would be 9.1%. That is as uncertain as the absorption near the edge.", "The shift exceeds the gap that it corrects, so the strength of the absorption near the edge is uncertain. Where that absorption is strong, the index is uncertain too, even at long wavelengths. In a magnet one shift for all transitions is crude, and those within an ion's own shell, which colour many such crystals, are missing. r²SCAN misplaces the f levels of Eu, so the transitions from or to them are unreliable.", "The remaining notes are on the crystal's structure and ground state.", "The crystal's relaxation began in space group R-3c with 22 atoms in the primitive cell, and didn't keep that symmetry.", "One compound that might be among its lowest competing phases, Eu₁₂O₃(BO₃)₈ (structure by analogy, space group P-62m, with 47 atoms in its primitive cell), went uncalculated, so the energy above the hull may be too low.", "Going by its formulas, the lowest mixture of competing phases holds more trivalent Eu than the crystal does. r²SCAN binds that ion too weakly, and so puts the crystal too low against that mixture."]}, "run_times": {"this_property": ["HSE06 single point with band energies (22 atoms, 30 k-points, bands at 4 k-points, spin-polarised): 60 s on 16 vCPUs (AMD EPYC).", "r²SCAN single point with independent-particle optics, 2 runs (22 atoms, 147 k-points, spin-polarised): 69 s (1 k-point for the optics, 101 empty bands) and 11 min (137 empty bands) on 16 vCPUs (AMD EPYC).", "Together these used 3.6 vCPU-hours."]}}